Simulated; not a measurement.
{"property": "binding energies and charge levels of a defect pair", "host": "wurtzite GaN", "formula": "GaN", "space_group": "P6_3mc", "defect": "Ca on a site of Ga next to Ca on a site of Ga", "symbol": "Ca_Ga–Ca_Ga", "method": "The defects' values and the gaps are calculated by DFT, and not measured. The main ones are the hybrid HSE06's, with r²SCAN's beside them where those were obtained. The program is the DFT code, a plane-wave PAW code, at 420 eV, with one mean-value k-point in each supercell. In every functional the cell is held at r²SCAN's lattice, and the host's sites and the distances between them are r²SCAN's. At each charge r²SCAN relaxed many starts in the small cell (sites, bonds made or broken, spins and random moves), and the best of those in the main cell. HSE06 then relaxed the best few at the charges that might be stable, with further starts where a carrier might settle on one atom. Charged cells have Kumagai and Oba's correction (Phys. Rev. B 89, 195205), by our own code, with the static permittivity. Band edges are the perfect crystal's in the same functional, a hybrid's from a coarse mesh plus r²SCAN's change to a fine one, and they aren't shifted to the measured gap. As a check of the size, r²SCAN's lowest structures were relaxed again in the large cell. There is no spin–orbit coupling, dispersion term or vibrational energy. Each run's spin is collinear and fixed. Open shells with no net spin were tried only on dangling bonds in a covalent crystal, or where some moments had turned over by themselves. Holes on separate anions were mostly tried only with parallel spins, so their net spin is undecided.", "known_error": "Against 60 measured levels of pairs, most of them in Si and none a deep one in an oxide, this method's HSE06 missed by 0.09 eV on average and by at most 0.42, so close levels or spins may be in the wrong order, and 14 of the 60 came out metastable or at or beyond a band's edge. Against 18 measured binding energies HSE06 missed by 0.21 eV on average and by at most 0.74, nearly always binding too strongly. Other functionals' values weren't checked against measurements. Levels in wide-gap oxides and nitrides are probably less sure, since they move with the share of exact exchange. The large cell moved about 95% of r²SCAN's levels and bindings by 0.09 eV or less, though it tends to move a layered host's further. Searching 61 defects again, with three times the random moves, found a lower state in HSE06 for 5 of them, by 0.2 to 0.5 eV, and at 7 of 183 stable charges.", "definitions": "The two parts are nearest neighbours of their kinds of site, and an interstitial lies beside its partner or on an atom beside it. A binding energy is the separate parts' energy less the pair's, so it's positive where they attract. At a fixed charge the parts share it in the cheapest way that their counted states allow, which may leave a hole (h⁺) or an electron (e⁻) to the crystal. At a given Fermi level each has its own stable charge, and electrons come and go at that level. A neutral defect is the lowest of its neutral state and its charged ones with their carriers given to the crystal, at the band's edge or self-trapped. Each charge has the lowest sites, shape and spin that were found for it, so a level may join states on unlike sites. Levels are thermodynamic. Stable charges, structures and unlabelled values are HSE06's. A level at or just beyond an edge is of a localised state, and may lie inside the real gap, above all where HSE06's is too narrow. Another functional's values are for the same charges, from its own valence band, and may lie outside its own gap. They're left out where no such state was obtained in it, or its lowest isn't counted. A state isn't counted if a carrier has over 30% of its weight spread on the far half of the atoms, so shallow, hydrogen-like levels are missing, and such a donor or acceptor shows as charged across the gap. Nor is one in which the host breaks down at an extreme charge, by joining its anions with more holes than the parts bring or by further atoms leaving their sites, though most that have a milder charge's shape do count, as do most pairs with v_O at +2. Such states weren't searched in full. A state's energy is its cell's less the perfect cell's, with its electrons exchanged at the valence band's top and no reservoir for its atoms. Its nearest atoms are in Å from its middle. An atom's moment is the spin in its share of the cell, which can be a neighbour's dangling bond's. A small v is a vacancy.", "notes_with_values_in_HSE06_unless_they_name_another_method": ["Some of these results are doubtful; see the notes after them."], "band_gap_eV": {"HSE06": 3.2, "r2SCAN": 2.35}, "binding_energies": {"at_fixed_charge": [{"reaction": "Ca_Ga(0) + Ca_Ga(+1) → Ca_Ga–Ca_Ga(+1)", "binding_eV": {"HSE06": 0.71}}, {"reaction": "Ca_Ga(-1) + Ca_Ga(0) → Ca_Ga–Ca_Ga(-1)", "binding_eV": {"HSE06": 0.19, "r2SCAN": 0.05, "r2SCAN_in_the_large_cell": 0.08}}, {"reaction": "Ca_Ga(-1) + Ca_Ga(-1) → Ca_Ga–Ca_Ga(-2)", "binding_eV": {"HSE06": -0.57, "r2SCAN": -0.57, "r2SCAN_in_the_large_cell": -0.53}}], "by_fermi_level_in_HSE06": [{"fermi_level": "the valence band's top", "reaction": "Ca_Ga(+1) + Ca_Ga(+1) + e⁻ → Ca_Ga–Ca_Ga(+1)", "doubt": "Undecided, since in HSE06 it would move by +0.4 eV with the rearranged states that aren't counted.", "binding_eV": {"HSE06": 0.68}}, {"fermi_level": "mid-gap", "reaction": "Ca_Ga(-1) + Ca_Ga(-1) → Ca_Ga–Ca_Ga(-2)", "binding_eV": {"HSE06": -0.57}}, {"fermi_level": "the conduction band's bottom", "reaction": "Ca_Ga(-1) + Ca_Ga(-1) → Ca_Ga–Ca_Ga(-2)", "binding_eV": {"HSE06": -0.57}}], "between_neutral_defects_in_HSE06": {"binding_eV": {"HSE06": 0.17}, "with_their_carriers_in_the_crystal": []}, "further_apart_in_r2SCAN": {"charge": -2, "about": "Some pairings beyond nearest neighbours, on the nearest pair's kinds of site, each relaxed once at its spin, with no search. A negative energy means that it's bound more strongly.", "pairings": [{"sites_apart_Å": 4.5, "energy_above_the_nearest_pair_eV": {"r2SCAN": -0.3}}, {"sites_apart_Å": 4.5, "energy_above_the_nearest_pair_eV": {"r2SCAN": -0.28}}, {"sites_apart_Å": 4.5, "energy_above_the_nearest_pair_eV": {"r2SCAN": -0.27}}]}}, "stable_charges_in_HSE06": [1, -1, -2], "charge_transition_levels": [{"transition": "(+1/-1)", "above_valence_band_eV": {"HSE06": 0.52, "r2SCAN": 0.0, "r2SCAN_in_the_large_cell": 0.03}, "below_conduction_band_in_HSE06_eV": 2.68}, {"transition": "(-1/-2)", "above_valence_band_eV": {"HSE06": 1.25, "r2SCAN": 0.77, "r2SCAN_in_the_large_cell": 0.77}, "below_conduction_band_in_HSE06_eV": 1.95}], "levels_of_metastable_charges_between": [{"transition": "(+1/0)", "above_valence_band_eV": {"HSE06": 0.57, "r2SCAN": -0.17}, "below_conduction_band_in_HSE06_eV": 2.63}, {"transition": "(0/-1)", "above_valence_band_eV": {"HSE06": 0.47, "r2SCAN": 0.18}, "below_conduction_band_in_HSE06_eV": 2.72}], "parts_alone": {"Ca_Ga": {"stable_charges_in_HSE06": [1, 0, -1], "charge_transition_levels": [{"transition": "(+1/0)", "above_valence_band_eV": {"HSE06": 0.03}, "below_conduction_band_in_HSE06_eV": 3.17}, {"transition": "(0/-1)", "above_valence_band_eV": {"HSE06": 0.49, "r2SCAN": 0.16, "r2SCAN_in_the_large_cell": 0.16}, "below_conduction_band_in_HSE06_eV": 2.71}]}}, "states": [{"method": "HSE06", "charge": 1, "stable_for_fermi_levels_eV": [0.0, 0.52], "net_spin_μB": 1, "structure": "One N lies between the sites, with 1 N at 1.36 Å, 2 Ga at 2.02 to 2.03 Å and 1 Ca at 2.20 Å. One Ca lies 0.43 Å from a 4-fold site of Ga, with 4 N at 2.24 to 2.51 Å. One Ca lies 0.98 Å from a 4-fold site of Ga, with 6 N at 2.16 to 2.86 Å and 1 Ga at 2.71 Å. A 4-fold site of N is empty, 1.13 Å from the N, 4.49 Å from the Ca and 1.74 Å from the Ca. Its largest moments, in μB, are 0.44 on N and 0.40 on N.", "energy_eV": {"HSE06": 3936.072}, "of_which_Kumagai_Oba_correction_eV": 0.223, "nearest_atoms": ["N 0.57 -0.89 -0.63", "Ca -2.87 0.40 0.24", "Ca 0.79 0.89 0.65", "N -0.78 -0.76 -0.53", "Ga 1.41 -2.42 0.39", "Ga 1.42 -0.43 -2.41", "N -0.09 0.52 2.59", "N -0.06 2.62 -0.35", "N -3.22 2.54 -0.31", "N -3.23 0.50 2.47", "N -4.92 -0.46 -0.30", "Ga 3.62 0.75 0.53", "N -0.08 -3.40 -0.28", "Ga 1.49 3.49 0.35"], "next_state_found": {"method": "HSE06", "higher_by_eV": {"HSE06": 0.56}, "net_spin_μB": 3, "structure": "One Ca lies on a 4-fold site of Ga, with 4 N at 2.21 to 2.26 Å. One Ca lies 0.40 Å from a 4-fold site of Ga, with 5 N at 2.18 to 2.71 Å. Those two atoms are 3.38 Å apart. Its largest moments, in μB, are 0.80 on N, 0.75 on N and 0.74 on N."}}, {"method": "HSE06", "charge": 0, "stable_for_fermi_levels_eV": null, "net_spin_μB": 2, "structure": "One Ca lies on a 4-fold site of Ga, with 4 N at 2.21 to 2.23 Å. One Ca lies on a 4-fold site of Ga, with 5 N at 2.19 to 2.86 Å. Those two atoms are 3.30 Å apart. Its largest moments, in μB, are 0.82 on N and 0.75 on N.", "energy_eV": {"HSE06": 3936.64}, "of_which_Kumagai_Oba_correction_eV": 0}, {"method": "HSE06", "charge": -1, "stable_for_fermi_levels_eV": [0.52, 1.25], "net_spin_μB": 1, "structure": "One Ca lies on a 4-fold site of Ga, with 4 N at 2.20 to 2.24 Å. One Ca lies on a 4-fold site of Ga, with 5 N at 2.20 to 2.93 Å. Those two atoms are 3.26 Å apart. Its largest moments, in μB, are 0.82 on N.", "energy_eV": {"HSE06": 3937.113}, "of_which_Kumagai_Oba_correction_eV": 0.097, "nearest_atoms": ["Ca 0.80 -0.45 1.35", "Ca -0.80 0.45 -1.35", "N -2.64 -0.61 -1.87", "N -0.78 2.59 -1.86", "N 2.63 0.58 0.73", "N 0.80 -2.57 0.72", "N 1.08 -0.61 -1.81", "N -1.11 0.64 0.92", "N 0.79 -0.46 3.59"], "next_state_found": {"method": "HSE06", "higher_by_eV": {"HSE06": 0.08}, "net_spin_μB": 1, "structure": "One Ca lies on a 4-fold site of Ga, with 4 N at 2.20 to 2.22 Å. One Ca lies on a 4-fold site of Ga, with 4 N at 2.20 to 2.23 Å. Those two atoms are 3.26 Å apart. Its largest moments, in μB, are 0.81 on N."}}, {"method": "HSE06", "charge": -2, "stable_for_fermi_levels_eV": [1.25, 3.2], "net_spin_μB": 0, "structure": "One Ca lies on a 4-fold site of Ga, with 4 N at 2.20 to 2.24 Å. One Ca lies on a 4-fold site of Ga, with 4 N at 2.18 to 2.24 Å. Those two atoms are 3.29 Å apart.", "energy_eV": {"HSE06": 3938.361}, "of_which_Kumagai_Oba_correction_eV": 0.542, "nearest_atoms": ["Ca -0.83 0.47 -1.34", "Ca 0.83 -0.47 1.34", "N -1.01 0.58 0.85", "N -0.80 2.60 -1.95", "N -2.67 -0.60 -1.96", "N 2.64 0.61 0.64", "N 0.78 -2.58 0.63", "N 1.05 -0.60 -1.90", "N 0.79 -0.45 3.58"], "next_state_found": {"method": "HSE06", "higher_by_eV": {"HSE06": 0.06}, "net_spin_μB": 0, "structure": "One Ca lies on a 4-fold site of Ga, with 4 N at 2.16 to 2.24 Å. One Ca lies on a 4-fold site of Ga, with 4 N at 2.16 to 2.24 Å. Those two atoms are 3.31 Å apart."}}], "search": {"charges_tried": [-4, -3, -2, -1, 0, 1, 2, 3, 4], "r2SCAN_relaxations_in_the_small_cell": 451, "r2SCAN_relaxations_in_the_main_cell": 34, "HSE06_relaxations": 19}, "host_crystal": {"lattice": "relaxed in r²SCAN", "primitive_cell_Å": ["3.1830 0.0000 0.0000", "-1.5915 2.7566 0.0000", "0.0000 0.0000 5.1833"], "atoms_Å": ["Ga 0.0000 1.8377 0.0001", "Ga 1.5915 0.9189 2.5917", "N 0.0000 1.8377 1.9530", "N 1.5915 0.9189 4.5447"], "static_permittivity_in_r2SCAN_xx_yy_zz": [9.6, 9.6, 10.6], "supercells": {"small": {"atoms": 72, "nearest_image_Å": 9.9}, "main": {"atoms": 156, "nearest_image_Å": 12.6, "matrix": [[3, -1, 1], [-2, -3, 2], [1, -2, -2]], "k_point": [0.23, 0.27, 0.25]}, "large": {"atoms": 312, "nearest_image_Å": 16.4}}}, "notes_on_the_results": {"notes_with_values_in_HSE06_unless_they_name_another_method": ["Ca_Ga–Ca_Ga(+1) has more of the host's atoms off their sites than at -2, so its further carriers may be held by the rearranged host as much as by the defect.", "Ca_Ga–Ca_Ga(+2) has a state in which atoms of the host have joined or left their sites to take the further holes, which isn't counted. It would lie under the less positive charges for a Fermi level below 0.37 eV."]}, "run_times": ["search of many r²SCAN relaxations, four at a time, in the small cell, 11 runs (72 atoms): 604 to 1,438 s each on 16 vCPUs (AMD EPYC).", "r²SCAN relaxation, in the main cell, 39 runs: 49 to 267 s each on 8 vCPUs (AMD EPYC, Intel Xeon).", "HSE06 band edges, in the primitive cell (4 atoms): 11 s on 32 vCPUs (AMD EPYC).", "r²SCAN band edges, in the primitive cell, 2 runs (4 atoms): 6 to 9 s each on 32 vCPUs (AMD EPYC).", "HSE06 relaxation, in the main cell, 20 runs: 6 to 26 s each on one H100.", "r²SCAN relaxation, in the large cell: 58 s on 32 vCPUs (AMD EPYC).", "r²SCAN relaxation, in the large cell, 3 runs: 5 to 11 s each on one H100."]}